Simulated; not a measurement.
{"material": "amorphous SiO₂/largely crystalline HfO₂ with an oxide layer of Ba", "family": "dipole layers between amorphous silica and largely crystalline hafnia", "design": {"dopant": "Ba", "codopant": null, "share": 50}, "added_cations_1e14_per_cm2": {"Ba": 7.26}, "method": "Learned potentials made this structure. NEP89 quenched the two films, and PET-MAD relaxed them, and then, with every mass set to 25 u, melted the middle of the stack at 5000 K, held it at 3200 K for 4.5 ps, cooled it to 1400 K in 9 ps and then to 100 K, and relaxed it. r²SCAN at 500 eV (PAW, Γ point, dipole correction) then relaxed it for up to 12 steps, towards 0.12 eV/Å. Atoms tagged 0 stayed where the potentials put them, and those tagged 2 moved as one body. The undoped stacks' and crystalline oxides' values were calculated beforehand in the DFT code, with the same PAW files. A threshold shift is the vacuum step of a blank, which is the same stack with a layer of HfO₂, less this stack's.", "check_against_measurements": "This method missed its check: for six elements, differences between mean shifts were 0.32 V off, where 0.25 was allowed and predicting no change gives 0.44. That supports a large change's direction, and not its size. The other quantities are unchecked. No measured shift was compared for Ba.", "limits": "There is no silicon channel, gate metal or fixed charge, and the layer was put at the interface by hand. The potentials have no explicit long-range electrostatics. PET-MAD's energies favour large dipoles more than r²SCAN's do, so it probably exaggerates differences between layers. The slab's free faces can set its gap. The melt's height is fixed by an assumed volume for each oxide, which the added thickness mostly repeats.", "note": "This is one small glass. Its step scatters from glass to glass by 0.6 to 1.2 V, depending on the layer, so only the mean of many is a prediction. A state's shares are as the DFT code divides it among the atoms, and another division would give other shares.", "zero_of_the_shifts": "The blank only adds HfO₂ to HfO₂, which should shift nothing, yet its vacuum step lies 0.26 ± 0.05 V from that of the stack with no layer, for an unknown cause. So the zero of these shifts is unsure by about that much, and those from the blank were mostly more negative than the measured ones.", "threshold_shift_of_all_cells_V": {"mean": -1.329, "standard_error": 0.079, "cells": 126, "mean_from_the_stack_with_no_layer": -1.066}, "r2SCAN": {"vacuum_step_hafnia_less_silica_eV": 0.18, "slab_gap_eV": 3.95, "highest_filled_state_shares": {"O": 0.95, "Si": 0.0, "Hf": 0.05, "Ba": 0.0}, "lowest_empty_state_shares": {"O": 0.7, "Si": 0.25, "Hf": 0.0, "Ba": 0.04}, "threshold_shift_V": -1.876, "largest_force_left_eV_per_angstrom": 0.102, "dopants": {"Ba": {"effective_coordination_number": 5.94, "oxygen_bond_angstrom": 2.714, "share_of_its_oxygens_on_Si": 0.55, "share_of_its_oxygens_on_Hf": 0.52}}, "Si_O_Si_bridges": 42, "oxygens_on_one_Si": 12, "O_O_bonds": 0}, "structure_from_the_learned_potentials": {"cell_angstrom": [10.5, 10.5, 30.0], "elements": "O O O O O Si Si O O O O O O O Si O O Si O O O Si Si Si Si O O Si O O O Si O Si O O O O O O O Si O O O Si O Si O O Si Si O O Si O Si O O Si Si O O O Si O Si O O Si O Si O O O O Hf Hf O Hf Hf O O O O O O O O Hf O O Hf Hf O Hf O Hf Hf O O O Hf O Hf Hf O Hf O Hf O O O O Hf O Hf Hf O Hf O Hf O Hf O O O O O O O O O O O O O O O Hf Hf Hf O O Ba O O Ba Ba O Ba O O O Ba Ba O Ba Ba O", "tags": "0001000011000001111000010111010011111001001001101011111011010011100111102112122122111112222121222111112112221121221212221112111222121122212121121111111111111111", "positions_angstrom": [[8.595, 2.858, 5.368], [7.49, 2.323, 7.679], [4.572, 2.184, 7.963], [4.894, 4.671, 12.342], [8.938, 7.068, 8.62], [7.246, 3.088, 6.27], [4.482, 1.883, 6.374], [7.182, 4.684, 6.552], [0.638, 0.679, 11.614], [5.935, 0.4, 9.674], [0.291, 10.341, 8.033], [3.583, 8.041, 5.917], [9.866, 8.601, 6.327], [5.073, 6.066, 6.481], [10.054, 2.414, 5.971], [0.788, 5.53, 9.568], [6.306, 8.312, 14.073], [4.722, 1.52, 9.462], [3.38, 0.68, 9.892], [5.875, 2.416, 5.69], [7.478, 7.368, 6.518], [3.532, 6.531, 6.521], [8.811, 2.454, 8.601], [6.105, 4.371, 13.524], [6.568, 6.095, 7.055], [9.058, 3.75, 9.591], [1.941, 9.069, 10.551], [1.29, 4.269, 12.76], [2.935, 6.519, 8.041], [3.51, 5.066, 10.028], [10.207, 0.818, 5.633], [3.209, 9.513, 6.504], [5.799, 2.82, 14.075], [0.602, 9.629, 11.344], [1.212, 0.133, 14.583], [9.705, 8.913, 15.059], [8.947, 1.144, 9.54], [2.65, 5.409, 5.707], [6.499, 6.269, 8.676], [4.746, 2.745, 10.539], [4.184, 0.282, 6.129], [2.167, 3.931, 6.248], [1.748, 5.606, 13.433], [8.343, 9.506, 8.146], [10.048, 2.59, 7.581], [7.69, 6.912, 9.659], [10.46, 4.45, 11.723], [9.527, 10.202, 9.043], [8.622, 6.026, 10.702], [0.786, 3.398, 5.545], [3.967, 4.036, 11.194], [0.649, 9.158, 14.33], [0.806, 3.08, 13.718], [4.506, 8.842, 10.369], [5.851, 9.806, 13.797], [2.064, 4.099, 7.882], [3.201, 9.559, 9.694], [7.544, 4.408, 12.85], [1.741, 9.798, 5.909], [9.899, 4.993, 10.307], [8.673, 8.107, 7.351], [3.147, 9.31, 8.107], [6.757, 0.439, 14.6], [7.048, 8.267, 10.354], [5.97, 9.516, 10.636], [3.262, 2.797, 5.843], [2.335, 5.307, 8.953], [9.851, 9.293, 10.33], [6.152, 10.096, 12.134], [6.807, 2.023, 15.112], [0.473, 8.759, 12.717], [0.245, 10.005, 6.443], [3.948, 2.638, 24.565], [7.793, 2.647, 20.505], [8.369, 2.422, 15.007], [1.506, 2.637, 24.625], [8.84, 0.893, 20.532], [2.656, 4.386, 24.2], [9.156, 7.886, 22.611], [0.897, 9.581, 19.302], [0.067, 6.136, 23.101], [9.196, 9.641, 24.561], [5.219, 6.154, 21.012], [5.214, 2.59, 21.02], [1.33, 2.273, 17.295], [4.869, 9.652, 20.916], [2.869, 2.912, 20.109], [9.196, 2.641, 24.564], [6.754, 2.638, 24.618], [2.654, 0.886, 24.199], [6.435, 0.889, 22.8], [5.415, 4.145, 18.79], [7.902, 4.388, 24.192], [4.337, 4.376, 20.416], [1.506, 9.635, 24.624], [0.069, 2.638, 23.095], [9.158, 0.894, 22.607], [1.126, 2.417, 19.221], [3.962, 1.083, 20.479], [7.652, 9.63, 20.871], [4.29, 10.026, 14.138], [2.312, 0.504, 19.476], [2.655, 7.885, 24.201], [5.115, 0.876, 18.88], [1.162, 6.209, 19.325], [5.317, 6.139, 23.091], [6.431, 4.389, 22.801], [7.902, 7.887, 24.193], [7.964, 6.01, 20.156], [6.693, 2.587, 18.617], [3.908, 0.889, 22.613], [10.262, 7.75, 18.852], [6.755, 6.139, 24.617], [3.948, 9.641, 24.571], [8.802, 7.806, 20.386], [3.906, 7.892, 22.614], [4.043, 7.692, 20.39], [7.905, 0.889, 24.191], [1.184, 0.887, 22.809], [0.07, 9.636, 23.094], [10.331, 2.565, 20.957], [9.025, 4.307, 20.279], [2.155, 8.14, 19.91], [5.318, 2.638, 23.092], [7.669, 0.702, 18.757], [10.393, 6.181, 20.96], [10.239, 0.853, 19.056], [1.182, 4.389, 22.814], [1.508, 6.136, 24.632], [3.951, 6.139, 24.568], [10.22, 9.576, 20.949], [6.756, 9.639, 24.619], [0.303, 4.338, 19.103], [3.032, 5.805, 19.83], [9.153, 4.394, 22.608], [3.904, 4.392, 22.611], [9.196, 6.138, 24.572], [8.239, 3.844, 18.323], [1.183, 7.882, 22.812], [6.377, 9.666, 19.307], [5.317, 9.639, 23.095], [0.151, 7.641, 16.631], [9.187, 6.416, 16.154], [6.433, 7.889, 22.802], [9.334, 0.534, 16.569], [2.537, 3.588, 11.828], [5.025, 8.18, 18.764], [3.015, 0.354, 16.57], [6.852, 6.143, 17.562], [6.334, 2.154, 16.649], [9.057, 2.221, 12.508], [7.738, 8.341, 18.676], [5.871, 5.474, 14.664], [0.882, 9.507, 17.329], [3.79, 7.013, 14.043], [10.452, 4.108, 16.097], [1.355, 6.228, 17.325], [2.755, 1.217, 12.883], [8.316, 6.858, 13.686], [1.546, 8.018, 15.09]]}, "structure_after_r2SCAN": {"cell_angstrom": [10.5, 10.5, 30.0], "elements": "O O O O O Si Si O O O O O O O Si O O Si O O O Si Si Si Si O O Si O O O Si O Si O O O O O O O Si O O O Si O Si O O Si Si O O Si O Si O O Si Si O O O Si O Si O O Si O Si O O O O Hf Hf O Hf Hf O O O O O O O O Hf O O Hf Hf O Hf O Hf Hf O O O Hf O Hf Hf O Hf O Hf O O O O Hf O Hf Hf O Hf O Hf O Hf O O O O O O O O O O O O O O O Hf Hf Hf O O Ba O O Ba Ba O Ba O O O Ba Ba O Ba Ba O", "tags": "0001000011000001111000010111010011111001001001101011111011010011100111102112122122111112222121222111112112221121221212221112111222121122212121121111111111111111", "positions_angstrom": [[8.595, 2.858, 5.368], [7.49, 2.323, 7.679], [4.572, 2.184, 7.963], [4.692, 4.314, 12.456], [8.938, 7.068, 8.62], [7.246, 3.088, 6.27], [4.482, 1.883, 6.374], [7.182, 4.684, 6.552], [0.671, 0.479, 11.722], [5.914, 0.319, 9.589], [0.291, 10.341, 8.033], [3.583, 8.041, 5.917], [9.866, 8.601, 6.327], [5.073, 6.066, 6.481], [10.054, 2.414, 5.971], [0.775, 5.509, 9.567], [6.205, 7.933, 13.665], [4.707, 1.45, 9.435], [3.37, 0.621, 9.902], [5.875, 2.416, 5.69], [7.478, 7.368, 6.518], [3.532, 6.531, 6.521], [8.811, 2.454, 8.601], [5.994, 3.922, 13.5], [6.568, 6.095, 7.055], [8.997, 3.785, 9.514], [1.909, 8.953, 10.477], [1.267, 4.066, 12.583], [2.935, 6.519, 8.041], [3.469, 4.989, 10.062], [10.207, 0.818, 5.633], [3.209, 9.513, 6.504], [5.715, 2.373, 14.068], [0.597, 9.453, 11.34], [1.081, -0.369, 14.576], [9.663, 8.266, 14.92], [8.969, 1.15, 9.545], [2.65, 5.409, 5.707], [6.499, 6.269, 8.676], [4.779, 2.678, 10.482], [4.184, 0.282, 6.129], [2.167, 3.931, 6.248], [1.903, 5.42, 13.01], [8.343, 9.506, 8.146], [10.048, 2.59, 7.581], [7.694, 6.892, 9.656], [10.369, 4.28, 11.658], [9.527, 10.202, 9.043], [8.608, 5.993, 10.697], [0.786, 3.398, 5.545], [3.849, 3.839, 11.162], [0.604, 8.641, 14.233], [0.784, 2.969, 13.651], [4.484, 8.744, 10.295], [5.778, 9.464, 13.626], [2.064, 4.099, 7.882], [3.179, 9.507, 9.693], [7.361, 3.972, 12.688], [1.741, 9.798, 5.909], [9.879, 4.954, 10.279], [8.673, 8.107, 7.351], [3.147, 9.31, 8.107], [6.764, -0.045, 14.496], [7.046, 8.243, 10.311], [5.928, 9.444, 10.558], [3.262, 2.797, 5.843], [2.335, 5.307, 8.953], [9.824, 9.266, 10.308], [6.046, 10.024, 12.049], [6.744, 1.515, 15.054], [0.44, 8.428, 12.59], [0.245, 10.005, 6.443], [3.862, 1.694, 24.388], [7.727, 1.735, 20.397], [8.288, 1.974, 14.937], [1.421, 1.694, 24.449], [8.736, -0.034, 20.378], [2.57, 3.443, 24.023], [9.07, 6.943, 22.435], [0.796, 8.689, 19.163], [-0.018, 5.192, 22.925], [9.111, 8.698, 24.385], [5.114, 5.23, 20.835], [5.157, 1.657, 20.799], [1.246, 1.418, 17.167], [4.79, 8.718, 20.731], [2.784, 1.98, 19.979], [9.11, 1.697, 24.387], [6.669, 1.695, 24.442], [2.569, -0.057, 24.022], [6.35, -0.055, 22.624], [5.298, 3.267, 18.643], [7.816, 3.444, 24.016], [4.212, 3.466, 20.259], [1.42, 8.691, 24.448], [-0.017, 1.695, 22.919], [9.073, -0.049, 22.431], [1.042, 1.52, 19.096], [3.88, 0.153, 20.314], [7.547, 8.704, 20.704], [4.241, 9.662, 14.075], [2.215, -0.396, 19.331], [2.569, 6.942, 24.025], [4.991, -0.048, 18.678], [1.076, 5.35, 19.129], [5.231, 5.195, 22.915], [6.346, 3.445, 22.625], [7.817, 6.944, 24.017], [7.881, 5.093, 20.03], [6.564, 1.703, 18.594], [3.822, -0.055, 22.437], [10.17, 6.889, 18.656], [6.67, 5.196, 24.44], [3.863, 8.697, 24.394], [8.712, 6.89, 20.225], [3.821, 6.949, 22.438], [3.946, 6.767, 20.211], [7.819, -0.055, 24.014], [1.098, -0.056, 22.633], [-0.015, 8.692, 22.918], [10.259, 1.66, 20.793], [8.964, 3.405, 20.139], [2.058, 7.234, 19.749], [5.232, 1.695, 22.916], [7.553, -0.193, 18.606], [10.318, 5.274, 20.768], [10.142, -0.04, 18.916], [1.096, 3.446, 22.637], [1.422, 5.192, 24.455], [3.865, 5.195, 24.391], [10.114, 8.649, 20.787], [6.67, 8.696, 24.443], [0.242, 3.458, 18.928], [2.933, 4.894, 19.626], [9.067, 3.451, 22.432], [3.818, 3.449, 22.435], [9.111, 5.194, 24.396], [8.151, 2.934, 18.228], [1.098, 6.939, 22.636], [6.287, 8.739, 19.129], [5.231, 8.696, 22.919], [0.119, 6.904, 16.439], [9.131, 5.715, 15.961], [6.347, 6.946, 22.626], [9.286, -0.123, 16.438], [2.399, 3.24, 11.605], [4.905, 7.266, 18.568], [2.978, -0.454, 16.559], [6.746, 5.216, 17.439], [6.247, 1.489, 16.575], [9.023, 1.979, 12.447], [7.632, 7.403, 18.526], [5.885, 5.012, 14.675], [0.785, 8.724, 17.198], [3.84, 6.637, 13.968], [10.294, 3.379, 16.138], [1.284, 5.447, 17.114], [2.68, 1.064, 13.144], [8.185, 6.378, 13.616], [1.543, 7.5, 14.937]]}, "run_times": ["melt and quench of 2 cells with the learned potential PET-MAD, 64 runs (160 atoms): 2,282 to 7,462 s each on 4 vCPUs (AMD EPYC, Intel Xeon).", "r²SCAN relaxation, 126 runs (160 atoms): 100 to 864 s each on 16 vCPUs (AMD EPYC, Intel Xeon).", "HSE06 single point, 4 runs (160 atoms): 441 to 710 s each on 16 vCPUs (AMD EPYC, Intel Xeon)."]}